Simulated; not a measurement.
{"subject": "Diffusion of one W adatom on one layer of pseudomorphic Pt on Ru(0001)", "series": ["Adatoms on one layer of pseudomorphic Pt on Ru(0001), in which the adatom changes", "W adatoms on Ru(0001), with a pseudomorphic cap beneath them, in which the cap changes"], "substrate": "The cell has Pt₁₆Ru₄₈ and one adatom, in 10.79 × 10.79 Å at 60°, and is 21.9 Å high. It was cut from the hcp crystal (a = 2.697 Å in r²SCAN+rVV10, and r²SCAN+rVV10's c/a of 1.577), with close-packed rows along x, and its lowest 32 atoms are held. The added element's arrangement is a chosen model, begun on the sites that continue the metal's own stacking, and wasn't compared with others, such as mixed, clustered or misfitted ones. The clean slab was relaxed in each semilocal method, also from one random shake, which found nothing lower by over 0.02 eV. No other reconstruction was tried, whatever the real face does.", "method": {"r²SCAN+rVV10": "Plane-wave PAW in the DFT code, with a cutoff of 570 eV (the middle of a smooth one), 3 × 3 k-points centred on Γ, Gaussian smearing of 0.15 eV extrapolated to zero, and a dipole correction. Spin is collinear, with a free moment. Each site and saddle is converged to 0.03 eV/Å on DFT's own forces, and each saddle's DFT curvature along its path is negative or nearly zero, unless a doubt says otherwise. Forces had an SCF tolerance of 1e-6 eV an atom, which is looser than the default. Each energy had the default, and the program's search for lower electronic states.", "PBEsol": "Converged in the same way at its own lattice constant (-0.2%), with a cutoff of 420 eV. Its points began at r²SCAN+rVV10's, and it had no search of its own for other sites or paths.", "RPBE": "Converged in the same way at its own lattice constant (+1.4%), with a cutoff of 420 eV. Its points began at r²SCAN+rVV10's, and it had no search of its own for other sites or paths.", "search": "The learned potential PET-MAD-S v1.6.0 and then PET-OMAD-S v1.0.0, corrected to this case's 35 r²SCAN+rVV10 points, proposed the structures. From 6 unlike places it found 2 sites and traced 2 paths between sites, and 4 exchanges with one surface atom, of which DFT followed the lowest if it came within about 0.6 eV of the hops. Every energy here is DFT's, but which sites a saddle joins, and the stability of each point in other directions, rest on that corrected potential.", "left_out": "The energies have no zero-point or thermal part, and no spin–orbit coupling. The cell is neutral, and the surface has no defects but those named."}, "known_errors": ["No measurement on a strained, capped, alloyed or partly covered metal was compared. Against 87 measured barriers on flat faces, mostly of metals, r²SCAN+rVV10's median error is 26% (0.08 eV), more often too high than too low, which misses our mark of 20%. Between cases that share an adatom or a substrate and differ by over 0.1 eV, it has the right order in 169 of 186 pairs, with a mean error of 47% of the mean difference. The measurements have errors too, and those of different laboratories sometimes differ severalfold. On the 67 that all three have, the median errors are 25% in r²SCAN+rVV10, 26% in PBEsol and 19% in RPBE.", "Against 26 measured adsorption energies of metal atoms, nearly all on metals, r²SCAN+rVV10's median error is 26% (0.53 eV; always guessing the measured median gives 15%), and it binds too strongly in 21. That misses our mark of 10%.", "A harder search from other starts, begun on another potential, was made for 24 random cases of this sort. It changed none of 31 barriers by over 0.03 eV, and 2 more had a value in only one of the searches. Rearranged structures are only met by chance, and it met one over 0.1 eV below the usual search's lowest in 1 of those cases. In one its lowest site was 1.6 eV (20%) higher.", "In 15 random cases on flat metals, two more layers with a finer k-mesh and more vacuum changed barriers by a mean of 0.01 eV (2% of their mean size) and at most 0.03 eV, and adsorption energies by a mean of 0.04 eV (1% or less of their mean size) and at most 0.14 eV. In 1 case the larger cell gave no barrier. In one more the two cells' lowest sites were unlike structures, 2.8 eV apart.", "In 11 random cases on flat metals, a wider cell changed barriers by a mean of 0.01 eV (3% of their mean size) and at most 0.07 eV, and adsorption energies by a mean of 0.04 eV (1% of their mean size) and at most 0.11 eV. In one more the two cells' lowest sites were unlike structures, 1.1 eV apart."], "meanings": "An adsorption energy is from the clean slab and the free atom, and is negative where the atom binds. A barrier for hopping is the highest saddle on the lowest route that was found from the adatom's lowest site to a copy of it, less that site's energy. A structure counts as rearranged, and not as a site, if an atom of the slab has left its place, or if the adatom lies over 2 Å below where it would touch the slab from above (by covalent radii). In an exchange the adatom takes a surface atom's place, and that atom becomes the adatom. Its barrier also counts from the lowest site.", "energies_eV": {"barrier for hopping, in the easiest direction": {"r²SCAN+rVV10": 0.29, "PBEsol": 0.401, "RPBE": 0.351}, "barrier for exchange with a surface atom": {"r²SCAN+rVV10": 0.923, "PBEsol": 1.244, "RPBE": 0.796}, "adsorption energy": {"r²SCAN+rVV10": -4.39, "PBEsol": -5.258, "RPBE": -4.013}, "energy after an exchange, from the adatom's lowest site": {"r²SCAN+rVV10": -2.779}}, "agreement_between_methods": ["The barrier for hopping spans 0.111 eV among these 3 methods, or 32% of their mean size.", "The adsorption energy spans 1.245 eV among these 3 methods, or 27% of their mean size.", "Of the easiest hop and exchange, the easiest hop is lower in r²SCAN+rVV10, PBEsol and RPBE.", "They agree on the sign of each energy that more than one of them gives."], "rates_per_second": {"about": "At 25, 100, 250 and 400 °C, for crossing one copy of that saddle from the site that its barrier counts from, by transition-state theory with no tunnelling or recrossing. The prefactors haven't been checked against measurements, and an error of 0.1 eV in a barrier changes a rate 49-fold at 25 °C and 5.6-fold at 400 °C.", "hopping, in the easiest direction": {"prefactor": "6.2e12, 7.8e12, 1.1e13, 1.4e13 (assumed to be kT/h, so these rates may be tenfold off or more)", "r²SCAN+rVV10": "7.8e7, 9.4e8, 1.8e10, 9.5e10", "PBEsol": "1.0e6, 3.0e7, 1.5e9, 1.4e10", "RPBE": "7.2e6, 1.4e8, 4.5e9, 3.3e10", "fastest_over_slowest": "75, 32, 12, 6.8"}, "exchange with a surface atom": {"prefactor": "6.2e12, 7.8e12, 1.1e13, 1.4e13 (assumed to be kT/h, so these rates may be tenfold off or more)", "r²SCAN+rVV10": "1.6e-3, 2.7e0, 1.4e4, 1.7e6", "PBEsol": "5.8e-9, 1.2e-4, 1.1e1, 6.8e3", "RPBE": "2.2e-1, 1.4e2, 2.3e5, 1.5e7", "fastest_over_slowest": "3.7e7, 1.1e6, 2.1e4, 2.3e3"}}, "routes_in_r²SCAN+rVV10": {"barrier for hopping, in the easiest direction": "Routes of this height span the whole plane. On the corrected potential one of them has 2 moves, of 1.6 and 1.6 Å, and advances by (1.4, 2.3) Å.", "barrier for exchange with a surface atom": "On the corrected potential the Pt atom that is pushed out ends 2.4 Å from where the adatom was."}, "sites_and_saddles_in_r²SCAN+rVV10": {"lowest site": {"place": "an hcp hollow (above an atom of the second layer)", "nearest_neighbours_A": "3 Pt at 2.36", "height_over_the_clean_slab's_outermost_atom_A": 1.7, "most_displaced_atom_of_the_slab": "Pt, by 0.16 Å", "adatom's_Bader_charge_e": 0.97, "adatom's_Hirshfeld_moment_muB": 0.79, "cell's_moment_muB": 0.77, "change_in_the_work_function_eV": -0.83, "atoms_around_the_adatom_A": "W 0.00 0.00 0.00; Pt 1.47 -0.85 -1.64; Pt 0.00 1.70 -1.64; Pt -1.47 -0.85 -1.64; Pt 2.71 1.56 -1.68; Pt -2.71 1.56 -1.68; Pt 0.00 -3.13 -1.68; Ru 0.00 0.00 -3.98"}, "saddle of the hop": {"energy_over_the_lowest_site_eV": 0.29, "place": "a bridge", "nearest_neighbours_A": "2 Pt at 2.40, 1 Pt at 2.70", "height_over_the_clean_slab's_outermost_atom_A": 1.86, "most_displaced_atom_of_the_slab": "Pt, by 0.20 Å", "adatom's_Bader_charge_e": 0.88, "adatom's_Hirshfeld_moment_muB": 1.94, "cell's_moment_muB": 2.25, "change_in_the_work_function_eV": -0.93, "adatom's_rough_share_of_the_motion_along_the_path": 0.82, "atoms_around_the_adatom_A": "W 0.00 0.00 0.00; Pt -0.85 1.21 -1.88; Pt 0.62 -1.35 -1.88; Pt 1.84 1.06 -1.66; Pt -2.10 -1.21 -1.74; Pt 3.29 -1.26 -1.85; Pt 0.55 3.48 -1.85; Pt -0.81 -3.61 -1.85; Pt -3.53 1.11 -1.85"}, "saddle of the exchange": {"energy_over_the_lowest_site_eV": 0.923, "nearest_neighbours_A": "1 Pt at 2.28, 2 Pt at 2.36", "height_over_the_clean_slab's_outermost_atom_A": 1.62, "most_displaced_atom_of_the_slab": "Pt, by 1.76 Å, with its neighbours 1 W at 2.28 Å", "adatom's_Bader_charge_e": 1.13, "adatom's_Hirshfeld_moment_muB": 0.92, "cell's_moment_muB": 0.75, "change_in_the_work_function_eV": -0.43, "adatom's_rough_share_of_the_motion_along_the_path": 0.35, "atoms_around_the_adatom_A": "W 0.00 0.00 0.00; Pt -1.97 -1.14 -0.06; Pt 1.51 -0.80 -1.62; Pt 0.07 1.71 -1.62; Pt 0.05 -3.03 -1.58; Pt -2.60 1.56 -1.59; Pt 2.79 1.61 -1.61; Ru 0.07 0.04 -3.89"}, "end of the exchange": {"energy_over_the_lowest_site_eV": -2.779, "nearest_neighbours_A": "1 Pt at 2.41, 1 Pt at 2.62, 1 Pt at 2.63, 2 Ru at 2.65, 1 Ru at 2.67, 2 Pt at 2.68, 2 Pt at 2.76", "height_over_the_clean_slab's_outermost_atom_A": -0.12, "most_displaced_atom_of_the_slab": "Pt, by 2.28 Å, with its neighbours 1 W at 2.41 Å", "place": "in the place of the atom that it pushed out", "adatom's_Bader_charge_e": 1.34, "adatom's_Hirshfeld_moment_muB": 0.0, "change_in_the_work_function_eV": -0.42, "atoms_around_the_adatom_A": "W 0.00 0.00 0.00; Pt 0.00 -1.22 2.08; Pt 1.34 2.26 0.14; Pt -1.34 2.26 0.14; Ru -1.38 0.74 -2.13; Ru 1.38 0.74 -2.13; Ru 0.00 -1.62 -2.13; Pt -2.68 -0.06 0.14; Pt 2.68 -0.06 0.13; Pt 1.36 -2.40 0.11; Pt -1.36 -2.40 0.11; Ru 0.00 3.06 -2.16; Ru -2.71 -1.61 -2.15; Ru 2.71 -1.61 -2.15"}, "other site 1": {"energy_over_the_lowest_site_eV": 0.18, "place": "an fcc hollow (above no atom of the second layer)", "nearest_neighbours_A": "3 Pt at 2.34", "height_over_the_clean_slab's_outermost_atom_A": 1.75, "most_displaced_atom_of_the_slab": "Pt, by 0.21 Å", "adatom's_Bader_charge_e": 0.98, "adatom's_Hirshfeld_moment_muB": 0.0, "change_in_the_work_function_eV": -1.05, "atoms_around_the_adatom_A": "W 0.00 0.00 0.00; Pt -1.48 0.85 -1.60; Pt 0.00 -1.71 -1.60; Pt 1.48 0.85 -1.60; Pt -2.71 -1.56 -1.73; Pt 2.71 -1.56 -1.73; Pt 0.00 3.13 -1.73"}}, "clean_surface": {"work_function_eV": {"r²SCAN+rVV10": 5.62, "PBEsol": 5.62, "RPBE": 5.34}, "top_layer's_d_band_centre_from_the_Fermi_level_eV": {"r²SCAN+rVV10": {"Pt": -2.79}}}, "free_atom": {"moment_muB": {"r²SCAN+rVV10": 6.0, "PBEsol": 6.0, "RPBE": 6.0}, "note": "Each is that method's lowest state, while the real atom has 4 unpaired electrons (by ASE's table)."}, "run_times": ["r²SCAN+rVV10 relaxation of a bulk metal in the DFT code (2 atoms): 12 s on 8 vCPUs (AMD EPYC).", "r²SCAN+rVV10 relaxation of a clean slab (64 atoms): 545 s on 16 vCPUs (AMD EPYC).", "search for sites and paths on the learned potential PET-MAD-S v1.6.0 (65 atoms): 379 s on 8 vCPUs (AMD EPYC).", "r²SCAN+rVV10 single points that steer the search in the DFT code, 5 runs (65 atoms): 297 to 950 s each on 16 vCPUs (AMD EPYC, Intel Xeon, Intel Xeon 6975P-C).", "search for sites and paths on the learned potential PET-OMAD-S v1.0.0, corrected to the DFT points so far, 3 runs (65 atoms): 149 to 181 s each on 8 vCPUs (AMD EPYC).", "r²SCAN+rVV10 points that settle a minimum, and its search for lower states, in the DFT code, 3 runs (65 atoms): 1,326 to 3,925 s each on 16 vCPUs (Intel Xeon).", "r²SCAN+rVV10 points that settle a saddle, and its search for lower states, in the DFT code, 3 runs (65 atoms): 626 to 2,156 s each on 16 vCPUs (AMD EPYC).", "r²SCAN+rVV10 single point of a clean slab, with the search for lower states, in the DFT code (64 atoms): 586 s on 16 vCPUs (AMD EPYC).", "r²SCAN+rVV10 states of a free atom in the DFT code (1 atoms): 43 s on 8 vCPUs (AMD EPYC).", "r²SCAN+rVV10 single points for the adatom's vibrations in the DFT code, 2 runs (65 atoms): 1,519 to 2,961 s each on 16 vCPUs (Intel Xeon, Intel Xeon 6975P-C).", "PBEsol relaxation of a bulk metal in the DFT code (2 atoms): 8 s on 8 vCPUs (AMD EPYC).", "PBEsol relaxation of a clean slab, 2 runs (64 atoms): 16 to 187 s each on 16 vCPUs (AMD EPYC).", "PBEsol single point of a clean slab, with the search for lower states, in the DFT code (64 atoms): 298 s on 16 vCPUs (AMD EPYC).", "PBEsol states of a free atom in the DFT code (1 atoms): 13 s on 8 vCPUs (AMD EPYC).", "PBEsol points that settle a minimum, and its search for lower states, in the DFT code, 2 runs (65 atoms): 262 to 692 s each on 16 vCPUs (AMD EPYC, Intel Xeon).", "PBEsol points that settle a saddle, and its search for lower states, in the DFT code, 2 runs (65 atoms): 470 to 3,872 s each on 16 vCPUs (Intel Xeon).", "RPBE relaxation of a bulk metal in the DFT code (2 atoms): 8 s on 8 vCPUs (AMD EPYC).", "RPBE relaxation of a clean slab, 2 runs (64 atoms): 16 to 191 s each on 16 vCPUs (AMD EPYC).", "RPBE single point of a clean slab, with the search for lower states, in the DFT code (64 atoms): 202 s on 16 vCPUs (AMD EPYC).", "RPBE states of a free atom in the DFT code (1 atoms): 13 s on 8 vCPUs (AMD EPYC).", "RPBE points that settle a minimum, and its search for lower states, in the DFT code, 2 runs (65 atoms): 406 to 2,111 s each on 16 vCPUs (Intel Xeon, Intel Xeon 6975P-C).", "RPBE points that settle a saddle, and its search for lower states, in the DFT code, 2 runs (65 atoms): 639 to 1,274 s each on 16 vCPUs (Intel Xeon, Intel Xeon 6975P-C)."]}